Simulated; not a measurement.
{"formula": "C2H3InO5", "space_group": "I-42d", "property": "effective masses", "method": {"name": "r²SCAN+rVV10 without spin–orbit coupling or phonons, as the bare bands' conductivity masses, averaged over each edge's carriers at 300 K", "program": "The DFT code and BoltzTraP2 26.3.1"}, "notes": ["A carrier's mass is the harmonic mean over directions.", "The distance to the next band is the least at one k-point, among the states within 0.1 eV of the edge.", "Coordinates of k are in the reciprocal axes of the conventional cell.", "The remaining notes are on the crystal's structure and ground state.", "The gap in r²SCAN+rVV10 is typically 20 to 30% too narrow, by our tests."], "caution": "Some of these results are doubtful; see the notes after them.", "structure": {"cell": {"a": 12.297, "c": 6.15}, "sites": [["In", "8d", 0.1444, 0.25, 0.125], ["H", "8d", 0.8804, 0.25, 0.125], ["H", "16e", 0.0624, 0.1238, 0.6654], ["C", "16e", 0.0093, 0.6436, 0.4856], ["O", "8d", 0.8013, 0.25, 0.125], ["O", "16e", 0.0025, 0.1869, 0.9482], ["O", "16e", 0.1009, 0.6213, 0.5656]], "relaxed_in": "r²SCAN+rVV10", "starting_structure": "a measured one from the Crystallography Open Database"}, "values": {"electron_mass_mₑ": 3.6, "electron_masses_by_direction_mₑ": {"in the ab plane": 5.0, "along c": 2.2}, "electron_density_of_states_mass_mₑ": 3.4, "effective_density_of_conduction_states_at_300_K_per_cm3": 1.6e+20, "conduction_bottom_at": "Γ", "distance_to_the_next_conduction_band_eV": 0.0, "hole_mass_mₑ": 3.6, "hole_masses_by_direction_mₑ": {"in the ab plane": 5.4, "along c": 2.2}, "hole_density_of_states_mass_mₑ": 5.6, "effective_density_of_valence_states_at_300_K_per_cm3": 3.3e+20, "valence_top_at": "near k = (1, 0, 0.25)", "distance_to_the_next_valence_band_eV": 0.0}, "ground_state": {"method": "r²SCAN+rVV10", "program": "dft", "energy_above_hull_meV_per_atom": 96, "magnetic_order": "none"}, "notes_on_the_results": {"on_the_method": {"known_error": "We have no test on bands as narrow as its electrons' and holes', whose masses depend strongly on the functional, and whose real carriers often hop as small polarons."}}, "run_times": {"this_property": ["r²SCAN+rVV10 single point with band energies, 5 runs (44 atoms, 24 k-points): from 15 s (bands at 26 k-points) to 85 s (bands at 320 k-points) on 16 vCPUs (AMD EPYC), summing to 4.7 min.", "r²SCAN+rVV10 single point with band energies (44 atoms, 24 k-points, bands at 1 k-point): 21 s on 4 vCPUs (AMD EPYC).", "BoltzTraP2, band interpolation and Boltzmann transport (44 atoms, 14 bands, 234 irreducible k-points): 6 s on 4 vCPUs (AMD EPYC).", "Together these used 76 vCPU-minutes."]}}